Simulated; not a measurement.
{"formula": "ThP2O6F2", "space_group": "P-3m1", "property": "one free layer's structure and bands, and the energy to peel it off the crystal", "method": {"name": "r²SCAN+rVV10, with HSE06 for the gap that is marked so", "program": "dft", "known_error": "In our tests its exfoliation energies lay within the wide scatter of measurements for three crystals and 35% under the one measurement for a fourth, the gaps of 11 monolayers were on average a fifth narrower than tunnelling spectra give on a substrate (which itself narrows them), and the ionisation energies of three dichalcogenides were within 0.15 eV of the usual values on a substrate, so that with the narrow gaps their affinities came out 0.4 to 0.6 eV too large, while wide-gap BN's ionisation energy was 1.5 eV too small. Those tests were all without HSE06."}, "notes": ["The layer's other figures leave out spin–orbit coupling.", "The shortest contact between the crystal's layers is O–F.", "The layer was relaxed with about 14 Å of vacuum between its images, keeping its symmetry, and wasn't tested for distortions or unstable vibrations. Its cell is converged to about 0.3% by its stress, with any steps made between relaxations in fixed cells.", "The space group and the ground state are the bulk crystal's, as are the sizes of the errors in the later notes, though their warnings about the method hold for the layer too.", "The remaining notes are on the crystal's structure and ground state.", "The gap in r²SCAN+rVV10 is typically 20 to 30% too narrow, by our tests."], "caution": "Some of these results are doubtful; see the notes after them.", "structure": {"free_layer": {"layer_group_in_its_standard_setting": "p-3m1", "cell": {"a": 5.825, "b": 5.825, "gamma": 120.0}, "columns": ["element", "x", "y", "height_Å"], "atoms": [["Th", 0.0, 0.0, 0.0], ["P", 0.3333, 0.6667, -1.695], ["P", 0.6667, 0.3333, 1.695], ["O", 0.1891, 0.3781, -1.276], ["O", 0.1891, 0.8109, -1.276], ["O", 0.6219, 0.8109, -1.276], ["O", 0.3781, 0.1891, 1.276], ["O", 0.8109, 0.1891, 1.276], ["O", 0.8109, 0.6219, 1.276], ["F", 0.3333, 0.6667, -3.239], ["F", 0.6667, 0.3333, 3.239]], "relaxed_in": "r²SCAN+rVV10"}, "bulk_crystal": {"cell": {"a": 5.881, "c": 5.13}, "sites": [["Th", "1a", 0, 0, 0], ["P", "2d", "1/3", "2/3", 0.3189], ["O", "6i", 0.1901, 0.8099, 0.2415], ["F", "2d", "1/3", "2/3", 0.6228]], "relaxed_in": "r²SCAN+rVV10", "starting_structure": "a calculated one, made by putting other elements into a structure from the Materials Project or the Crystallography Open Database and relaxing it with the learned potential PET-OMat"}}, "values": {"exfoliation_energy_meV_per_Å2": 18.6, "exfoliation_energy_meV_per_atom": 51, "layer_band_gap_eV": 5.89, "layer_gap_is_direct": true, "layer_valence_top_at": "Γ", "layer_conduction_bottom_at": "Γ", "layer_band_gap_hse06_eV": 7.41, "layer_band_gap_with_spin_orbit_eV": 5.9, "layer_ionisation_energy_eV": 8.3, "layer_electron_affinity_eV": 2.41, "layer_magnetic_order": "none", "layer_thickness_between_outermost_nuclei_Å": 6.48, "layer_strain_when_freed_percent": -0.9, "layer_spacing_in_the_crystal_Å": 5.13, "shortest_contact_between_layers_Å": 3.03}, "ground_state": {"method": "r²SCAN+rVV10", "program": "dft", "energy_above_hull_meV_per_atom": 31, "magnetic_order": "none"}, "notes_on_the_results": {"notes": ["Where the edges lie is less sure than the gap, since other valleys may come close.", "In HSE06, by the DFT code, at the same positions and without spin–orbit coupling, the layer's gap is 7.41 eV, direct or nearly so. The crystal's gap in HSE06 is 6.88 eV.", "In the DFT code's r²SCAN+rVV10, the layer's gap is 5.90 eV with spin–orbit coupling and 5.89 eV without.", "The remaining notes are on the crystal's structure and ground state.", "The crystal's relaxation moved far from the starting structure."]}, "run_times": {"this_property": ["r²SCAN+rVV10 single point, 9 runs (11 atoms): from 6 s (96 k-points) to 12 s (16 k-points, cell with vacuum) on 4 vCPUs (Intel Xeon), summing to 88 s.", "r²SCAN+rVV10 relaxation in a fixed cell, 3 runs (11 atoms, 16 k-points, cell with vacuum, 5 steps): 14 to 25 s each on 4 vCPUs (Intel Xeon), summing to 57 s.", "r²SCAN+rVV10 single point with band energies, 2 runs (11 atoms, 16 k-points, bands at 26 k-points, cell with vacuum): 9 s each on 16 vCPUs (AMD EPYC).", "r²SCAN+rVV10 single point with band energies, 2 runs (11 atoms, 16 k-points, bands at 9 k-points, cell with vacuum): 13 s each on 4 vCPUs (Intel Xeon).", "HSE06 single point with band energies, 2 runs (11 atoms, bands at 1 k-point): 10 s (48 k-points) and 25 s (16 k-points, cell with vacuum) on 16 vCPUs (AMD EPYC).", "r²SCAN+rVV10+SOC single point with band energies (11 atoms, 16 k-points, bands at 7 k-points, cell with vacuum): 9 s on 16 vCPUs (AMD EPYC).", "Together these used 28 vCPU-minutes."]}}